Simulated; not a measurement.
{"material": "amorphous C₅₃B₂₈Si₁₉ at 2.455 g/cm³", "family": "covalent amorphous films", "design": {"base": "C", "second": "Si", "second_percent": 19, "third": "B", "third_percent": 28, "fourth": null, "fourth_percent": 0, "packing": 89}, "nominal_atomic_percent": {"B": 28.0, "C": 53.0, "Si": 19.0}, "method": "One cell of this glass, which learned potentials quenched from the melt and DFT then relaxed. One cell's values scatter about the glass's. Springs hindered gas molecules from forming while it was hot, and where there is Si they also hinder any O from bonding to C or H. The density is an input. So fast a quench leaves far more dangling bonds than a real film has, and the composition may really crystallise or unmix. VASP then calculated the cells in r²SCAN+rVV10 at one k-point, without spin. A cell counts as relaxed if no force is over 0.15 eV/Å. A learned potential proposes how the ions follow a strain or a field, and directions in which it slides are pinned. That can leave one cell's modulus a fifth too high. The moduli are Voigt's averages, an upper bound. Neighbours are counted within 0.4 Å of the sum of their covalent radii but not across four-membered rings, and their means are over the atoms other than hydrogen. The mean bond length averages each kind of bond's median, and leaves out bonds to hydrogen. The formation energy is from the elements' crystals and molecules, whose runs had their own cutoff and k-meshes, with no correction. The electrons' responses are plain r²SCAN's. The spectrum is of independent electrons on a finer mesh, with the empty bands raised by HSE06's shift. The index is at 633 nm, from ε∞ in a finite field, with that spectrum's dispersion. A defect's absorption can pull a cell's index below √ε∞.", "check_against_measurements": {"summary": "Against measurements on deposited films, at their measured densities, this method's mean error, and its root-mean-square error in a change, were: Young's modulus 15% high and 31% (9 cases, and 4 with no value); index 31% high and 76% (10 cases, and 7 with no value); dielectric constant κ 4% low and 23% (13 cases, and 1 with no value). Over amorphous materials of all sorts, they were 1% high and 2% for 50 bond lengths, and 1% high and 13% for 53 coordination numbers. The index did no better than predicting no change. No formation energy or thermal conductivity was compared.", "properties": {"Young's modulus": {"bar": "missed, with an error in a change of 31%, against a bar of 22% and 143% for predicting no change", "least_change_taken_as_resolved": "37%"}, "dielectric constant κ": {"bar": "missed, with an error in a change of 23%, against a bar of 15% and 40% for predicting no change", "least_change_taken_as_resolved": "27%"}, "mean bond length": {"bar": "missed, with an error in a change of 2.7% among films, against a bar of 2% and 22% for predicting no change", "least_change_taken_as_resolved": "4%"}, "mean coordination number": {"bar": "missed, with an error in a change of 13% (15% among films), against a bar of 10% and 69% for predicting no change", "least_change_taken_as_resolved": "17%"}}, "failed": {"refractive index": "an error in a change of 76%, against a bar of 3.5% and 18% for predicting no change"}}, "doubts": ["Its gap in r²SCAN is under 0.25 eV on the spectrum's finer mesh, and defect levels often inflate such a cell's ε∞, which here is 8.6."], "atoms_in_the_cell": {"B": 28, "C": 53, "Si": 19}, "density_g_per_cm3": 2.455, "youngs_modulus_gpa": 245.049, "mean_coordination": 3.58, "mean_bond_length_angstrom": 1.73, "formation_energy_ev_per_atom": 0.323, "pressure_gpa": -6.469, "static_dielectric_constant": 12.798, "refractive_index": 2.982, "bulk_modulus_gpa": 140.861, "shear_modulus_gpa": 101.255, "electronic_dielectric_constant": 8.63, "hse06_gap_between_levels_at_gamma_ev": 0.881, "failures": [], "structure_from_the_learned_potential": {"cubic_cell_side_angstrom": 9.987, "positions_angstrom": {"B": [[2.774, 4.463, 4.822], [4.459, 7.044, 3.043], [9.41, 5.184, 4.315], [1.979, 7.99, 6.759], [2.322, 8.548, 9.137], [5.92, 1.651, 4.256], [2.184, 7.951, 1.342], [1.234, 6.405, 8.888], [1.487, 0.898, 2.887], [8.37, 7.003, 6.015], [5.531, 2.199, 9.285], [8.825, 7.588, 3.79], [7.608, 0.761, 0.092], [1.325, 4.115, 8.653], [7.004, 6.688, 2.259], [8.839, 4.783, 9.295], [5.011, 4.907, 7.11], [5.237, 5.053, 1.261], [4.317, 2.624, 3.403], [1.565, 1.017, 7.031], [3.766, 6.634, 8.589], [9.251, 2.874, 7.524], [9.655, 6.016, 1.928], [6.961, 8.155, 8.253], [3.339, 9.056, 1.802], [6.655, 3.452, 9.258], [5.305, 3.884, 4.797], [2.946, 2.371, 5.623]], "C": [[3.033, 8.849, 7.719], [0.701, 5.111, 1.121], [4.191, 5.245, 8.201], [0.222, 0.737, 3.892], [4.763, 9.173, 1.099], [8.871, 8.265, 5.23], [6.746, 0.658, 3.386], [0.746, 3.543, 7.309], [9.108, 1.521, 6.672], [6.487, 1.76, 0.601], [7.555, 8.97, 5.705], [1.392, 1.961, 1.65], [0.719, 8.554, 1.08], [3.649, 0.876, 5.796], [3.055, 0.418, 7.275], [3.898, 1.228, 8.225], [5.126, 8.648, 9.959], [1.021, 9.197, 9.637], [5.519, 6.235, 2.25], [5.254, 1.319, 8.01], [3.812, 2.169, 9.389], [5.452, 8.208, 8.762], [8.273, 8.488, 9.09], [1.907, 8.372, 5.196], [8.636, 2.972, 2.651], [5.91, 4.582, 6.035], [9.547, 3.644, 3.826], [8.842, 5.517, 5.791], [8.101, 3.741, 8.307], [1.879, 5.453, 5.182], [7.825, 5.219, 0.418], [7.711, 9.861, 8.724], [5.799, 3.104, 3.533], [9.872, 6.486, 3.418], [8.709, 0.397, 1.152], [3.713, 4.349, 1.018], [7.064, 7.744, 6.637], [2.551, 7.006, 9.674], [0.41, 5.105, 9.521], [3.719, 3.378, 4.669], [2.852, 6.982, 2.621], [8.176, 6.045, 1.451], [3.001, 0.238, 2.881], [4.299, 7.909, 7.725], [5.907, 1.12, 6.761], [3.981, 1.397, 2.525], [0.955, 7.013, 7.479], [7.659, 7.988, 2.847], [5.129, 1.153, 5.625], [6.554, 4.504, 0.458], [1.558, 2.482, 6.365], [0.214, 0.291, 6.953], [4.868, 8.114, 4.371]], "Si": [[5.291, 7.456, 6.13], [6.613, 8.944, 4.037], [3.173, 2.436, 1.133], [1.636, 6.859, 4.044], [0.316, 3.452, 2.04], [8.729, 8.477, 1.13], [2.5, 5.708, 1.291], [9.913, 8.732, 8.195], [6.912, 3.208, 1.951], [3.318, 3.953, 9.135], [0.35, 9.389, 5.231], [0.499, 0.506, 0.807], [0.64, 5.404, 6.506], [7.616, 4.505, 6.674], [0.086, 2.242, 5.075], [3.369, 9.379, 4.558], [5.587, 0.706, 1.836], [7.609, 0.475, 6.901], [8.544, 1.088, 2.856]]}}, "structure_relaxed_by_dft": {"cubic_cell_side_angstrom": 9.987, "positions_angstrom": {"B": [[2.747, 4.455, 4.898], [4.439, 7.039, 3.038], [9.422, 5.161, 4.255], [1.989, 7.969, 6.737], [2.375, 8.435, 9.136], [5.899, 1.654, 4.254], [2.141, 8.059, 1.674], [1.273, 6.359, 8.861], [1.499, 0.899, 2.897], [8.384, 6.984, 5.971], [5.549, 2.232, 9.267], [8.827, 7.57, 3.755], [7.615, 0.805, 0.162], [1.333, 4.086, 8.664], [6.999, 6.72, 2.22], [8.832, 4.819, 9.248], [4.976, 4.888, 7.059], [5.23, 5.056, 1.267], [4.354, 2.658, 3.478], [1.589, 0.986, 7.049], [3.741, 6.528, 8.498], [9.255, 2.895, 7.513], [9.657, 6.033, 1.886], [6.975, 8.046, 8.211], [3.324, 9.187, 1.775], [6.598, 3.537, 9.164], [5.283, 3.972, 4.749], [2.959, 2.36, 5.648]], "C": [[3.04, 8.792, 7.699], [0.698, 5.122, 1.096], [4.14, 5.124, 8.143], [0.223, 0.732, 3.906], [4.733, 9.261, 1.028], [8.878, 8.235, 5.208], [6.756, 0.679, 3.385], [0.746, 3.527, 7.317], [9.123, 1.486, 6.777], [6.498, 1.779, 0.583], [7.572, 8.955, 5.715], [1.421, 1.945, 1.655], [0.734, 8.519, 1.151], [3.644, 0.89, 5.806], [3.056, 0.383, 7.294], [3.91, 1.174, 8.263], [5.131, 8.765, 9.891], [1.084, 9.104, 9.691], [5.514, 6.255, 2.233], [5.244, 1.288, 8.026], [3.805, 2.122, 9.422], [5.497, 8.237, 8.691], [8.247, 8.519, 9.116], [1.908, 8.35, 5.187], [8.655, 2.977, 2.601], [5.859, 4.845, 5.92], [9.582, 3.634, 3.803], [8.837, 5.495, 5.713], [8.023, 3.834, 8.215], [1.822, 5.427, 5.219], [7.833, 5.229, 0.398], [7.691, 9.858, 8.803], [5.84, 3.153, 3.547], [9.845, 6.455, 3.39], [8.732, 0.383, 1.142], [3.727, 4.345, 1.03], [7.1, 7.69, 6.633], [2.601, 6.877, 9.561], [0.395, 5.091, 9.495], [3.728, 3.404, 4.722], [2.828, 6.94, 2.652], [8.171, 6.123, 1.384], [3.027, 0.278, 2.907], [4.345, 7.856, 7.698], [5.9, 1.083, 6.769], [4.02, 1.445, 2.608], [0.894, 7.028, 7.48], [7.656, 8.008, 2.853], [5.142, 1.139, 5.619], [6.568, 4.507, 0.44], [1.562, 2.464, 6.385], [0.219, 0.267, 6.978], [4.874, 8.098, 4.35]], "Si": [[5.341, 7.367, 6.061], [6.612, 8.963, 4.039], [3.214, 2.44, 1.181], [1.613, 6.81, 4.054], [0.351, 3.455, 2.027], [8.745, 8.435, 1.156], [2.511, 5.745, 1.218], [9.948, 8.683, 8.217], [6.922, 3.243, 1.937], [3.309, 3.893, 9.174], [0.344, 9.361, 5.226], [0.542, 0.479, 0.795], [0.568, 5.403, 6.508], [7.548, 4.631, 6.61], [0.11, 2.245, 5.064], [3.383, 9.373, 4.578], [5.602, 0.78, 1.842], [7.596, 0.461, 6.908], [8.563, 1.099, 2.841]]}}, "run_times": ["melt and quenches on learned NEPs in LAMMPS, and an anneal on PET-MAD-S 1.6, 6 runs (100 atoms): 4,653 to 5,185 s each on 4 vCPUs (AMD EPYC).", "r²SCAN+rVV10 relaxation in VASP, 6 runs (100 atoms): 352 to 1,090 s each on 16 vCPUs (AMD EPYC, Intel Xeon).", "r²SCAN response to a field in VASP, 3 runs (100 atoms): 1,048 to 1,353 s each on 16 vCPUs (AMD EPYC, Intel Xeon).", "r²SCAN+rVV10 force constants in VASP, 2 runs (100 atoms): 418 to 424 s each on 16 vCPUs (AMD EPYC).", "r²SCAN+rVV10 elastic constants in VASP, 6 runs (100 atoms): 593 to 921 s each on 16 vCPUs (AMD EPYC).", "HSE06 levels in VASP, 4 runs (100 atoms): 59 to 98 s each on 16 vCPUs (AMD EPYC).", "r²SCAN optical spectrum in VASP, 4 runs (100 atoms): 161 to 326 s each on 16 vCPUs (AMD EPYC).", "r²SCAN response to a field in VASP, with no result: 50 s on 16 vCPUs (AMD EPYC).", "a step, with no result: 7,325 s on 16 vCPUs (AMD EPYC)."]}